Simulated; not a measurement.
{"capacitor": "A film of polar (Pca2₁) Hf₀.₅Zr₀.₅O₂ (001), 8 cation planes thick, at the polar bulk's lattice, between Si-ended CoSi₂(001) electrodes, with 1/2 O removed for each outermost cation at the top face", "model": "It's a periodic stack at 0 K, which starts as one domain with abrupt, coherent interfaces, though the search may move their outermost anions. One slab of the electrode joins the film's top to the next image's bottom, which shorts the capacitor. The cell's area is 26.4 Å², each plane has 2 of the film's cations, and the electrodes are strained onto it. The alloy is one ordered arrangement, with the same composition in every layer, so its gap can differ from a random alloy's. Unless a change is named, the film starts stoichiometric, with each face ending in half of a plane of O, one for each outermost cation. Polarisation is counted from the cubic fluorite's, with every O kept between its two planes of cations.", "method": "Plane-wave PAW DFT in VASP 6.6.1 at 520 eV, with 6 irreducible k-points, Gaussian smearing of 0.15 eV and no spin. For each face the learned potential PET-MAD proposed structures, from a basin-hopping search of the registry and the outermost atoms' places, at one orientation of the electrode. Where it found several low ones, they were ranked by three DFT steps each, in a film of 6 cation planes whose middle was held as in the bulk. The whole stack's atoms and its third cell vector were then relaxed in r²SCAN+rVV10, with PET-MAD proposing the steps. Every other method is a single point on that structure. A barrier is the distance from the Fermi level to the film's band edge, extrapolated to its outermost cations along the straight line of the electrostatic potential at its middle's atoms, whose slope is the field. In a polar (001) fluorite that line is fitted with a tail from each face, which falls to 31% a plane, so its field is the one that the middle would have without the faces' distortions. r²SCAN+rVV10's edges are those of a crystal that repeats the film's middle, on a Γ-centred mesh and without spin–orbit coupling. Each other method's edges are those, moved by its difference from r²SCAN+rVV10 in the bulk. r²SCAN+rVV10, PBEsol, LDA and RPBE, whose gaps are too small, are each self-consistent in the whole stack, as is TASK, whose gap is wider. The values with HSE06's edges keep r²SCAN+rVV10's potential and Fermi level in the stack. The polarisation is the Berry phase of the crystal that repeats the middle, and the displacement field adds the electrons' response to the film's field, by PBEsol's optical permittivity. A layer's offset is null where it lacks a fifth or more of the bulk's anions. A contact is a pair within 1.2 times the sum of its covalent radii, and isn't a bond where anions lie between two metals.", "known_errors": "These ideal interfaces miss our marks against measured ones, which are rough, oxidised and full of defects. Our 52 barriers with HSE06's edges are a mean of 0.6 eV (28%) off, counting three that we couldn't calculate as wholly wrong, and their changes between electrodes 0.47 eV (94%), with 71% of signs right. In GaN the Fermi level always came out too near the valence band, by up to 1.2 eV. In our own tests, HSE06 in the whole stack differed from its edges alone by a mean of 0.15 eV, and by up to 0.7 (25%). An electrode twice as thick moved two stacks' barriers by up to 0.07 eV (3%), and Quantum ESPRESSO matched VASP's PBEsol barriers to a mean of 0.01 eV (under 1%). The barriers' changes on switching also miss our mark. Eight are a mean of 0.7 eV (130%) from measured ones, which is worse than guessing no change. SrRuO₃'s screening length on BaTiO₃ is 2.1 and 3.4 times two measured ones. An electrode twice as thick moved two stacks' changes by 0.05 eV (14 and 10%). The four built-in voltages that we checked against measurements were a mean of 1.3 V (about 190%) off, and two had the wrong sign. These energies have no measured values to be checked against. Faces of nearly the same energy can have very different barriers, and the search can miss a lower one. Between HfO₂, Hf₀.₅Zr₀.₅O₂ and ZrO₂ on one electrode, beyond the usual shift between those films, 30% of the barriers differed by over 0.25 eV (14% of their mean), and the worst by 2.5 eV, which can reverse the change on switching. So such a difference may come from the face that was found, and not from the film or electrode.", "numerical_checks": {"polarised_upwards": "The relaxation took 6 DFT points, and left a largest force of 0.024 eV/Å. With the faces' tails fitted, r²SCAN+rVV10's voltage across the film, as the top's barrier less the bottom's, is -0.20 V, where a plain line gives -0.26. A single point with spin ended with no moment over 0.05 µB. A finer k-mesh moves PBEsol's barriers by up to 0.006 eV (0.2% of its gap), and the voltage across the film from -0.145 to -0.134 V (by 8%).", "polarised_downwards": "The relaxation took 5 DFT points, and left a largest force of 0.020 eV/Å. With the faces' tails fitted, r²SCAN+rVV10's voltage across the film, as the top's barrier less the bottom's, is 0.18 V, where a plain line gives 0.28. A single point with spin ended with no moment over 0.05 µB. A finer k-mesh moves PBEsol's barriers by up to 0.012 eV (0.3% of its gap), and the voltage across the film from 0.130 to 0.108 V (by 17%)."}, "doubts": ["The electrode is strained by up to 5.1%."], "the_film's_bulk": {"lattice": "stress-free", "atoms_in_its_cell": 12, "that_cell's_r²SCAN+rVV10_edges_A": [5.245, 5.035, 5.057], "angles_deg": [90.0, 90.0, 90.0], "gaps_eV": {"r²SCAN+rVV10": 4.59, "PBEsol": 4.03, "LDA": 3.97, "RPBE": 4.14, "TASK": 5.33, "HSE06": 5.75}, "the_polar_phase's_r²SCAN+rVV10_polarisation_across_the_film_uC_per_cm2": 54.7, "its_PBEsol_optical_permittivity": 5.22}, "the_electrodes": {"crystal": "fluorite-type CoSi₂", "face": "Si-ended CoSi₂(001)", "r²SCAN+rVV10_bulk_a_b_c_A": [5.307, 5.307, 5.307], "principal_strains_to_fit_the_film_percent": [-1.2, -5.1], "atomic_planes": 7, "atoms_in_its_first_plane": {"Si": 4}}, "on_switching": {"about": "Each polarity has its own lowest interfaces, so these include any change in their bonding or registry, which a real electrode may not follow. The effective screening length is ε₀ times the barrier's change over the displacement field's, and is negative where that bonding outweighs the imperfect screening.", "the_bottom_electrode": {"electron_barrier_with_the_polarisation_pointing_away_less_towards_it_eV": {"r²SCAN+rVV10": -0.09, "PBEsol": -0.11, "LDA": -0.13, "RPBE": -0.11, "TASK": -0.14, "the_methods_agree_in_sign": "yes", "PBEsol_on_a_finer_k-mesh": -0.13}, "r²SCAN+rVV10_effective_screening_length_A": -0.008}, "the_top_electrode": {"electron_barrier_with_the_polarisation_pointing_away_less_towards_it_eV": {"r²SCAN+rVV10": 0.47, "PBEsol": 0.38, "LDA": 0.38, "RPBE": 0.42, "TASK": 0.56, "the_methods_agree_in_sign": "yes", "PBEsol_on_a_finer_k-mesh": 0.37}, "r²SCAN+rVV10_effective_screening_length_A": 0.039}, "built-in_voltage_as_the_top's_electron_barrier_less_the_bottom's_interpolated_to_no_displacement_field_V": {"r²SCAN+rVV10": -0.01, "PBEsol": -0.01, "LDA": 0.01, "RPBE": -0.01, "TASK": -0.04, "the_methods_agree_in_sign": "too close to tell"}, "mean_of_the_two_electron_barriers_upwards_less_downwards_eV": {"r²SCAN+rVV10": -0.28, "PBEsol": -0.25, "LDA": -0.25, "RPBE": -0.26, "TASK": -0.35, "the_methods_agree_in_sign": "yes"}, "energy_polarised_upwards_less_downwards_J_per_m2": {"r²SCAN+rVV10": 0.17, "PBEsol": 0.17, "LDA": 0.21, "RPBE": 0.09, "the_methods_agree_in_sign": "yes", "PBEsol_on_a_finer_k-mesh": 0.16}, "r²SCAN+rVV10_voltage_on_the_top_electrode_that_would_make_both_equally_stable_to_first_order_V": -0.16}, "what_the_change_does": {"about": "These are against the same capacitor with no change. The changed face was searched afresh, so they include any change in its reconstruction or registry, which can outweigh a small change's own effect. The O goes to O₂ at 0 K, with no zero-point energy or correction of the molecule's binding.", "without_the_change": "It stays polar, with 101% of the bulk's polarisation across its middle.", "polarised_upwards": {"outcome": "It stays polar, with 97% of the bulk's polarisation across its middle.", "shift_of_the_top's_electron_barrier_eV": {"r²SCAN+rVV10": -0.21, "PBEsol": -0.17, "LDA": -0.16, "RPBE": -0.19, "TASK": -0.3, "the_methods_agree_in_sign": "yes"}, "energy_of_the_change_eV_for_each_atom_removed": {"r²SCAN+rVV10": 4.84, "PBEsol": 4.51, "LDA": 5.02, "RPBE": 3.89, "the_methods_agree_in_sign": "yes", "PBEsol_on_a_finer_k-mesh": 4.48}}, "polarised_downwards": {"outcome": "It stays polar, with 96% of the bulk's polarisation across its middle.", "shift_of_the_top's_electron_barrier_eV": {"the_methods_agree_in_sign": "yes"}, "energy_of_the_change_eV_for_each_atom_removed": {"r²SCAN+rVV10": 4.56, "PBEsol": 4.22, "LDA": 4.68, "RPBE": 3.73, "the_methods_agree_in_sign": "yes", "PBEsol_on_a_finer_k-mesh": 4.21}}}, "polarised_upwards": {"outcome": "It stays polar, with 97% of the bulk's polarisation across its middle.", "between_the_outermost_cation_planes_A": 17.7, "barriers_at_the_bottom_and_top_eV": {"HSE06's edges on r²SCAN+rVV10's line-up": {"for_electrons": [1.93, 1.73], "for_holes": [3.82, 4.02]}, "r²SCAN+rVV10": {"for_electrons": [1.5, 1.3], "for_holes": [3.08, 3.28]}, "PBEsol": {"for_electrons": [1.26, 1.12], "for_holes": [2.76, 2.9]}, "LDA": {"for_electrons": [1.18, 1.06], "for_holes": [2.79, 2.91]}, "RPBE": {"for_electrons": [1.33, 1.16], "for_holes": [2.8, 2.97]}, "TASK": {"for_electrons": [1.83, 1.58], "for_holes": [3.49, 3.74]}, "PBEsol_on_a_finer_k-mesh": {"for_electrons": [1.26, 1.12], "for_holes": [2.76, 2.9]}}, "upward_field_in_the_film_MV_per_cm": {"r²SCAN+rVV10": -1.1, "PBEsol": -0.8, "LDA": -0.7, "RPBE": -1.0, "TASK": -1.4}, "r²SCAN+rVV10_in_the_middle": {"upward_polarisation_of_its_structure_at_no_field_uC_per_cm2": 53.3, "upward_displacement_field_uC_per_cm2": 52.8, "strain_across_the_film_percent": 0.0}, "r²SCAN+rVV10_cation_planes_from_the_bottom": {"height_A": [0.0, 2.52, 5.05, 7.58, 10.11, 12.64, 15.16, 17.7], "cations'_offset_above_their_layer's_anions_A": [null, 0.28, 0.28, 0.28, 0.28, 0.29, 0.28, null], "that_offset_in_the_bulk_A": [0.29, 0.29, 0.29, 0.29, 0.29, 0.29, 0.29, 0.29], "states_at_the_Fermi_level_per_eV_and_cation": [0.054, 0.0058, 0.00023, 2e-05, 9e-05, 0.0012, 0.014, 0.16], "cations'_mean_Bader_charge_e": [2.58, 2.67, 2.67, 2.67, 2.67, 2.67, 2.66, 2.14]}, "r²SCAN+rVV10_interfaces": {"bottom": {"outermost_cations_to_the_electrode's_first_plane_A": 2.84, "that_plane's_buckling_A": 0.1, "outermost_non-metals'_heights_beyond_those_cations_A": {"O": [1.21, 1.22]}, "contacts_from_the_film_to_the_electrode": [{"pair": "O–Si", "per_nm2": 7.6, "shortest_and_mean_A": [1.68, 1.68]}, {"pair": "Zr–Si", "per_nm2": 11.4, "shortest_and_mean_A": [3.14, 3.3]}, {"pair": "Hf–Si", "per_nm2": 11.4, "shortest_and_mean_A": [3.2, 3.32]}], "Bader_charge_of_the_electrode's_nearer_half_e_per_nm2": 4.15, "outermost_non-metals'_mean_Bader_charges_e": {"O": -1.5}, "search": "Of 192 structures relaxed on PET-MAD, no other was distinct and low enough to try in DFT."}, "top": {"outermost_cations_to_the_electrode's_first_plane_A": 2.22, "that_plane's_buckling_A": 0.13, "outermost_non-metals'_heights_beyond_those_cations_A": {"O": [0.54]}, "contacts_from_the_film_to_the_electrode": [{"pair": "O–Si", "per_nm2": 3.8, "shortest_and_mean_A": [1.75, 1.75]}, {"pair": "Hf–Si", "per_nm2": 15.1, "shortest_and_mean_A": [2.75, 2.88]}, {"pair": "Zr–Si", "per_nm2": 15.1, "shortest_and_mean_A": [2.8, 2.87]}], "Bader_charge_of_the_electrode's_nearer_half_e_per_nm2": -2.62, "outermost_non-metals'_mean_Bader_charges_e": {"O": -1.49}, "search": "PET-MAD relaxed 192 structures, and DFT tried 3. In J/m² over the chosen one they had 0.00, 0.09, 0.41 in r²SCAN+rVV10, roughly, and 0.00, 0.03, 0.47 on PET-MAD."}}, "r²SCAN+rVV10_structure": {"formula": "O31Zr8Hf8Si16Co6", "cell_A": [[0.002, 5.035, 0.0], [-5.245, 0.0, 0.0], [2.656, -0.041, 30.978]], "atoms_x_y_z_A": "Si -3.79 3.83 -5.60; Si -1.17 3.83 -5.58; Si -1.16 1.30 -5.54; Si -3.78 1.32 -5.54; Co -5.10 2.60 -4.13; Co -2.48 0.02 -4.13; Si -1.28 3.72 -2.89; Si -3.90 3.94 -2.88; Si -3.62 1.45 -2.80; Si -0.99 1.18 -2.80; O -1.38 3.70 -1.22; O -4.01 3.96 -1.21; Zr -2.78 2.64 -0.01; Hf -0.15 4.94 0.01; O -1.88 0.93 0.68; O -4.51 1.61 0.70; O -3.85 4.00 1.26; O -1.21 3.59 1.26; Zr -2.44 4.99 2.52; Hf -5.06 2.63 2.52; O -3.30 1.66 3.21; O -0.67 0.94 3.23; O -1.37 3.61 3.78; O -4.01 4.00 3.79; Hf -0.15 4.97 5.05; Zr -2.77 2.63 5.06; O -1.91 0.91 5.74; O -4.54 1.63 5.77; O -3.84 4.00 6.32; O -1.20 3.60 6.32; Zr -2.44 4.98 7.58; Hf -5.06 2.64 7.58; O -3.30 1.67 8.26; O -0.67 0.94 8.30; O -4.01 4.01 8.85; O -1.37 3.61 8.85; Hf -0.16 4.97 10.11; Zr -2.77 2.63 10.12; O -1.92 0.91 10.80; O -4.55 1.64 10.81; O -3.84 4.00 11.38; O -1.20 3.60 11.38; Hf -5.06 2.63 12.63; Zr -2.43 4.97 12.66; O -3.29 1.66 13.31; O -0.64 0.91 13.32; O -4.01 3.99 13.92; O -1.35 3.58 13.92; Zr -2.78 2.60 15.16; Hf -0.17 4.96 15.16; O -1.94 0.87 15.74; O -4.51 1.58 15.94; O -3.90 3.99 16.46; O -1.24 3.58 16.48; Zr -2.46 4.89 17.70; Hf -5.00 2.70 17.70; O -1.07 1.25 18.24; Si -3.73 1.26 19.86; Si -3.76 3.77 19.91; Si -1.12 3.78 19.94; Si -1.13 1.25 19.99; Co -5.06 0.03 21.26; Co -2.43 2.51 21.26; Si -3.75 1.27 22.66; Si -1.13 3.79 22.67; Si -3.75 3.78 22.67; Si -1.13 1.26 22.70; Co -5.06 2.52 24.06; Co -2.45 0.01 24.06"}}, "polarised_downwards": {"outcome": "It stays polar, with 96% of the bulk's polarisation across its middle.", "between_the_outermost_cation_planes_A": 17.74, "barriers_at_the_bottom_and_top_eV": {"HSE06's edges on r²SCAN+rVV10's line-up": {"for_electrons": [2.02, 2.19], "for_holes": [3.74, 3.57]}, "r²SCAN+rVV10": {"for_electrons": [1.59, 1.77], "for_holes": [3.01, 2.83]}, "PBEsol": {"for_electrons": [1.37, 1.5], "for_holes": [2.66, 2.53]}, "LDA": {"for_electrons": [1.3, 1.43], "for_holes": [2.68, 2.55]}, "RPBE": {"for_electrons": [1.44, 1.59], "for_holes": [2.71, 2.56]}, "TASK": {"for_electrons": [1.97, 2.14], "for_holes": [3.36, 3.19]}, "PBEsol_on_a_finer_k-mesh": {"for_electrons": [1.38, 1.49], "for_holes": [2.65, 2.55]}}, "upward_field_in_the_film_MV_per_cm": {"r²SCAN+rVV10": 1.0, "PBEsol": 0.7, "LDA": 0.7, "RPBE": 0.8, "TASK": 1.0}, "r²SCAN+rVV10_in_the_middle": {"upward_polarisation_of_its_structure_at_no_field_uC_per_cm2": -52.8, "upward_displacement_field_uC_per_cm2": -52.3, "strain_across_the_film_percent": 0.0}, "r²SCAN+rVV10_cation_planes_from_the_bottom": {"height_A": [0.0, 2.56, 5.08, 7.61, 10.13, 12.67, 15.2, 17.74], "cations'_offset_above_their_layer's_anions_A": [null, -0.27, -0.29, -0.28, -0.28, -0.28, -0.27, null], "that_offset_in_the_bulk_A": [-0.29, -0.29, -0.29, -0.29, -0.29, -0.29, -0.29, -0.29], "states_at_the_Fermi_level_per_eV_and_cation": [0.14, 0.0048, 0.0004, 3.1e-05, 2.5e-05, 0.00048, 0.014, 0.11], "cations'_mean_Bader_charge_e": [2.31, 2.66, 2.67, 2.67, 2.67, 2.67, 2.67, 2.43]}, "r²SCAN+rVV10_interfaces": {"bottom": {"outermost_cations_to_the_electrode's_first_plane_A": 2.32, "that_plane's_buckling_A": 0.07, "outermost_non-metals'_heights_beyond_those_cations_A": {"O": [0.63, 0.63]}, "contacts_from_the_film_to_the_electrode": [{"pair": "O–Si", "per_nm2": 7.6, "shortest_and_mean_A": [1.73, 1.73]}, {"pair": "Hf–Si", "per_nm2": 15.1, "shortest_and_mean_A": [2.83, 2.97]}, {"pair": "Zr–Si", "per_nm2": 15.1, "shortest_and_mean_A": [2.83, 2.93]}], "Bader_charge_of_the_electrode's_nearer_half_e_per_nm2": 1.65, "outermost_non-metals'_mean_Bader_charges_e": {"O": -1.49}, "search": "PET-MAD relaxed 192 structures, and DFT tried 3. In J/m² over the chosen one they had 0.00, 0.24, 0.01 in r²SCAN+rVV10, roughly, and 0.00, 0.15, 0.22 on PET-MAD."}, "top": {"outermost_cations_to_the_electrode's_first_plane_A": 2.56, "that_plane's_buckling_A": 0.27, "outermost_non-metals'_heights_beyond_those_cations_A": {"O": [1.05]}, "contacts_from_the_film_to_the_electrode": [{"pair": "O–Si", "per_nm2": 3.8, "shortest_and_mean_A": [1.67, 1.67]}, {"pair": "Hf–Si", "per_nm2": 15.1, "shortest_and_mean_A": [3.01, 3.2]}, {"pair": "Zr–Si", "per_nm2": 15.1, "shortest_and_mean_A": [3.03, 3.09]}], "Bader_charge_of_the_electrode's_nearer_half_e_per_nm2": -0.48, "outermost_non-metals'_mean_Bader_charges_e": {"O": -1.51}, "search": "Of 192 structures relaxed on PET-MAD, no other was distinct and low enough to try in DFT."}}, "r²SCAN+rVV10_structure": {"formula": "O31Zr8Hf8Si16Co6", "cell_A": [[0.002, 5.035, 0.0], [-5.245, 0.0, 0.0], [-2.043, -0.038, 30.833]], "atoms_x_y_z_A": "Co -0.30 2.48 -6.41; Co -2.92 5.02 -6.41; Si -1.60 3.75 -5.06; Si -4.23 3.75 -5.06; Si -4.22 1.24 -5.02; Si -1.61 1.23 -5.02; Co -0.29 4.99 -3.60; Co -2.91 2.52 -3.60; Si -4.22 3.78 -2.35; Si -1.64 3.78 -2.35; Si -1.58 1.25 -2.28; Si -4.23 1.26 -2.28; O -4.28 3.80 -0.63; O -1.64 3.68 -0.63; Zr -2.89 0.18 -0.02; Hf -0.27 2.29 0.02; O -1.39 1.01 1.23; O -4.04 1.45 1.23; O -0.70 3.37 1.89; O -3.33 4.15 1.93; Zr -2.48 2.44 2.56; Hf -5.10 0.04 2.56; O -1.26 1.02 3.80; O -3.90 1.44 3.80; O -4.60 4.11 4.39; O -1.98 3.36 4.42; Zr -2.82 0.06 5.07; Hf -0.20 2.39 5.08; O -4.05 1.43 6.33; O -1.41 1.03 6.34; O -0.71 3.39 6.90; O -3.34 4.13 6.92; Zr -2.48 2.41 7.60; Hf -5.10 0.06 7.61; O -1.24 1.02 8.87; O -3.89 1.42 8.87; O -4.58 4.09 9.42; O -1.96 3.37 9.45; Zr -2.82 0.05 10.13; Hf -0.20 2.39 10.14; O -4.06 1.42 11.39; O -1.42 1.03 11.42; O -0.71 3.40 11.95; O -3.35 4.11 11.96; Hf -5.10 0.06 12.66; Zr -2.48 2.41 12.67; O -3.87 1.40 13.91; O -1.23 1.01 13.98; O -4.56 4.06 14.45; O -1.95 3.37 14.49; Hf -0.18 2.40 15.19; Zr -2.81 0.05 15.21; O -4.08 1.40 16.42; O -1.44 0.98 16.63; O -0.76 3.39 16.94; O -3.44 4.03 16.96; Hf -5.12 0.02 17.68; Zr -2.47 2.49 17.79; O -3.68 1.06 18.79; Si -0.97 3.78 20.17; Si -1.05 1.25 20.25; Si -3.62 3.68 20.33; Si -3.59 1.24 20.44; Co -2.32 4.97 21.64; Co -4.98 2.44 21.65; Si -3.65 3.71 23.04; Si -1.03 1.19 23.06; Si -1.03 3.71 23.07; Si -3.65 1.19 23.09"}}, "run_times": ["r²SCAN+rVV10 relaxation of the film's bulk crystal in VASP (12 atoms): 974 s on 32 vCPUs (AMD EPYC).", "r²SCAN+rVV10, PBEsol, LDA, RPBE, TASK band edges of the film's bulk crystal in VASP (12 atoms): 110 s on 32 vCPUs (AMD EPYC).", "HSE06 band edges of the film's bulk crystal in VASP (12 atoms): 2,856 s on 32 vCPUs (AMD EPYC).", "r²SCAN+rVV10 Berry phases and PBEsol optical permittivity of the film's bulk crystal in VASP (12 atoms): 1,084 s on 32 vCPUs (AMD EPYC).", "r²SCAN+rVV10 relaxation of an electrode's bulk crystal in VASP (12 atoms): 708 s on 16 vCPUs (AMD EPYC).", "r²SCAN+rVV10 relaxation and single points of a molecule in VASP (2 atoms): 313 s on 16 vCPUs (AMD EPYC).", "search for an interface's structure with the learned potential PET-MAD, 4 runs (45 to 46 atoms): 219 to 328 s each on 32 vCPUs (AMD EPYC, Intel Xeon).", "first relaxation of a capacitor with the learned potential PET-MAD, 9 runs (57 to 70 atoms): 14 to 25 s each on 8 vCPUs (AMD EPYC, Intel Xeon).", "r²SCAN+rVV10 relaxation of a capacitor in VASP, with steps from PET-MAD, 9 runs (57 to 70 atoms): 584 to 1,511 s each on 32 vCPUs (AMD EPYC, Intel Xeon).", "r²SCAN+rVV10 single point of a capacitor in VASP, with Bader charges by critic2, 3 runs (69 to 70 atoms): 343 to 522 s each on 32 vCPUs (AMD EPYC, Intel Xeon).", "PBEsol, LDA, RPBE single points of a capacitor in VASP, 3 runs (69 to 70 atoms): 390 to 490 s each on 32 vCPUs (AMD EPYC).", "PBEsol single point of a capacitor in VASP, 3 runs (69 to 70 atoms): 251 to 277 s each on 32 vCPUs (AMD EPYC, Intel Xeon).", "r²SCAN+rVV10 single point of a capacitor with spin in VASP, 3 runs (69 to 70 atoms): 703 to 1,090 s each on 32 vCPUs (AMD EPYC, Intel Xeon).", "TASK single point of a capacitor in VASP, 3 runs (69 to 70 atoms): 262 to 336 s each on 32 vCPUs (AMD EPYC).", "r²SCAN+rVV10 band edges and Berry phase of a crystal that repeats the film's middle in VASP, 3 runs (12 atoms): 76 to 114 s each on 32 vCPUs (AMD EPYC, Intel Xeon)."]}